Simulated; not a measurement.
{"formula": "Sr3Sn2N2", "space_group": "I4/mmm", "property": "orbital make-up of the electronic states", "method": {"name": "r²SCAN, with Löwdin's projections of the states", "program": "our DFT code", "known_error": "In our tests on 61 crystals, our DFT code and VASP agreed within 0.05 eV on a centre and 1 point on a share nine times in ten, but another choice of orbitals often changes a share by 10 to 60% of itself, and typically moves a centre by 0.1 eV, or by 0.3 for an early metal's d and 0.7 for a metal's p."}, "notes": ["Our DFT code projects the states on free atoms' orbitals, made orthogonal by Löwdin's method, and our own script averages over energy, so counts and shares are approximate.", "A shell's centre is the mean energy of the middle 80% of its filled states, over all its element's atoms, and its marks are the means around their 10% and 90% points. Its count includes its share of the bonds, so a formally empty shell has one too.", "What a shell has below the lowest energy that is counted, as in the 2s bands of N, O and F, is left out, so its count can be short.", "Energies are from the Fermi level, and states are counted down to −12 eV, or −17 for Sn 5s. A shell may have gaps between its marks, so its centre is a mean and needn't be a level. Weight in a distant band can pull a mark far out, and the centre too.", "Densities of states are of both spins, and are converged to about 5%, except beside narrow peaks and in dips. Those at the Fermi level are averaged over about 0.1 eV, so beside a steep edge they take in its tail.", "The rest of the states lies in shells that aren't named, such as most elements' outer s, or in no orbital, as between the atoms. Most metals' empty p shells aren't projected on, so their neighbours' counts and shares take in part of that weight.", "The empty d shell of Sr is projected on for the shares, and not for the counts.", "The d shell of Sr is wide enough to take in part of the neighbours' states, so its weight at the Fermi level can be too high.", "These states are calculated without spin–orbit coupling, which would split Sn 5p."], "values": {"filled_shells": {"Sn 5s": {"electrons_per_atom": 1.6, "centre_eV": -6.93, "lower_mark_eV": -10.4, "upper_mark_eV": -4.3}, "Sn 5p": {"electrons_per_atom": 2.8, "centre_eV": -2.29, "lower_mark_eV": -4.3, "upper_mark_eV": -0.5}, "N 2p": {"electrons_per_atom": 4.5, "centre_eV": -2.27, "lower_mark_eV": -4.0, "upper_mark_eV": -1.0}}, "states_at_the_fermi_level_per_eV_per_atom": 0.32, "mean_states_per_eV_per_atom_in_ranges_from_the_fermi_level": {"−1.5 to 0 eV": 0.36, "−0.3 to 0 eV": 0.32, "0 to 0.3 eV": 0.31, "0 to 1.5 eV": 0.28}, "shares_at_the_fermi_level_percent": {"Sn 5p": 36, "Sr 4d": 31, "N 2p": 25, "Sn 5s": 3, "the rest": 6}, "states_at_the_fermi_level_per_eV_per_atom_of_its_element": {"Sr 4d": 0.23, "Sn 5s": 0.029, "Sn 5p": 0.41, "N 2p": 0.28}}, "structure": {"cell": {"a": 3.867, "c": 22.239}, "sites": [["Sr", "2a", 0, 0, 0], ["Sr", "4e", 0, 0, 0.1953], ["Sn", "4e", 0, 0, 0.4017], ["N", "4e", 0, 0, 0.3095]], "relaxed_in": "r²SCAN", "starting_structure": "a calculated one, made by putting other elements into a structure from the Materials Project or the Crystallography Open Database and relaxing it with the learned potential PET-OMat"}, "ground_state": {"method": "r²SCAN", "program": "our DFT code", "energy_above_hull_meV_per_atom": 28, "magnetic_order": "none"}, "notes_on_the_results": {"notes": ["Within 1.5 eV of the Fermi level the density of states, per eV and atom and averaged over about 0.1 eV, is highest (0.59) at −1.00 eV. Within 1.5 eV of the Fermi level it is lowest (0.22) at +1.30 eV."]}, "run_times": {"this_property": ["Our DFT code, r²SCAN single point with density of states, 2 runs (7 atoms, 9×9×9 k-mesh, 17×17×17 k-mesh for the density of states): 19 to 22 s each on 16 vCPUs (AMD EPYC).", "Of these, the runs added for the analysis of the shells (methods run: r²SCAN) used 5.9 vCPU-minutes.", "Of these, the runs added for the analysis of the Fermi level (methods run: r²SCAN) used 5.1 vCPU-minutes.", "A calculation may also rest on runs that weren't added for it."]}}